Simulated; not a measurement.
{"formula": "CsCaH3", "space_group": "Pm-3m", "property": "phonon spectrum", "method": {"name": "harmonic phonons by finite displacements in r²SCAN", "program": "The DFT code for the forces and phonopy 4.13 for the interpolation, with our own scripts for the force constants and sums", "known_error": "In our tests of r²SCAN on insulators without moments, the highest optical frequency at Γ, without any longitudinal shift, was typically 1.3% from the measured one (91 crystals) and the entropy at 298 K 1.2% (62), with nine in ten within about 6 and 4%, but one soft polar mode was 30% too low."}, "notes": ["The force constants are from frozen waves at 14 distinct wavevectors, on a superlattice that is at least 26 Å across.", "The LO–TO splitting is from Born charges and ε∞ found by perturbation theory with r²SCAN.", "The optical frequencies at Γ are without the shift of the longitudinal modes.", "The sums over the modes are given whether or not the crystal survives to each temperature, and leave out anharmonicity and thermal expansion.", "An instability between the calculated wavevectors could be missed, as could a weak one to a uniform strain.", "The Debye temperature is that of a Debye spectrum with the same mean frequency, and can lie far from the usual one, which rests on the sound waves.", "The dispersion's lines are in the reciprocal axes of the conventional cell, and run from Γ up to the wave that doubles the primitive cell. A point with * is interpolated, which is least sure for the lowest branches, and can make a real mode imaginary. At ζ = 0 the longitudinal modes have their shift for that direction.", "The remaining notes are on the crystal's structure and ground state.", "The gap in r²SCAN is typically 20 to 30% too narrow, by our tests."], "caution": "The crystal's structure or ground state is in some doubt; see the notes after the results.", "values": {"has_imaginary_modes": false, "highest_frequency_cm-1": 1244, "optical_frequencies_at_gamma_cm-1": [115, 115, 115, 488, 488, 488, 514, 514, 514, 1012, 1012, 1012], "highest_longitudinal_frequency_at_gamma_cm-1": 1121, "frequencies_at_zone_boundary_cm-1": {"M": [57, 60, 60, 133, 187, 187, 420, 547, 547, 560, 560, 750, 1005, 1022, 1214], "X": [58, 58, 73, 118, 118, 175, 530, 530, 533, 533, 537, 758, 1009, 1009, 1156], "R": [66, 66, 66, 201, 201, 201, 392, 392, 392, 652, 652, 652, 1022, 1022, 1244]}, "dispersion_cm-1": {"(ζ, 0, 0)": {"ζ = 0": [0, 0, 0, 115, 115, 118, 488, 488, 488, 514, 514, 729, 1012, 1012, 1121], "ζ = 1/8*": [23, 23, 35, 116, 116, 127, 494, 494, 496, 516, 516, 733, 1012, 1012, 1127], "ζ = 1/4": [42, 42, 58, 116, 116, 148, 508, 508, 513, 525, 525, 744, 1010, 1010, 1139], "ζ = 3/8*": [54, 54, 70, 117, 117, 168, 522, 522, 530, 532, 532, 755, 1009, 1009, 1151], "ζ = 1/2": [58, 58, 73, 118, 118, 175, 530, 530, 533, 533, 537, 758, 1009, 1009, 1156]}, "(ζ, ζ, 0)": {"ζ = 0": [0, 0, 0, 115, 115, 118, 488, 488, 488, 514, 514, 729, 1012, 1012, 1121], "ζ = 1/8*": [30, 32, 47, 116, 126, 127, 484, 499, 515, 518, 519, 736, 1012, 1012, 1134], "ζ = 1/4": [49, 51, 65, 121, 152, 154, 464, 526, 530, 537, 557, 745, 1009, 1016, 1166], "ζ = 3/8*": [56, 57, 63, 129, 178, 178, 435, 543, 550, 553, 561, 748, 1006, 1020, 1200], "ζ = 1/2": [57, 60, 60, 133, 187, 187, 420, 547, 547, 560, 560, 750, 1005, 1022, 1214]}, "(ζ, ζ, ζ)": {"ζ = 0": [0, 0, 0, 115, 115, 118, 488, 488, 488, 514, 514, 729, 1012, 1012, 1121], "ζ = 1/8": [37, 37, 54, 126, 128, 128, 475, 506, 506, 531, 531, 738, 1012, 1012, 1141], "ζ = 1/4": [56, 56, 62, 157, 157, 161, 442, 490, 490, 594, 594, 730, 1015, 1015, 1190], "ζ = 3/8": [63, 64, 64, 186, 186, 191, 407, 434, 434, 638, 638, 684, 1020, 1020, 1230], "ζ = 1/2": [66, 66, 66, 201, 201, 201, 392, 392, 392, 652, 652, 652, 1022, 1022, 1244]}}, "density_of_states": {"bin_width_cm-1": 100, "percent_of_modes": [20, 20, 0, 0, 11, 19, 4, 6, 0, 0, 13, 4, 2]}, "mean_frequency_cm-1": 480, "mean_frequency_by_element_cm-1": {"Cs": 61, "Ca": 167, "H": 724}, "debye_temperature_of_the_mean_frequency_K": 921, "widest_gap_cm-1": 247, "branch_groups": [{"branches": 3, "range_cm-1": [0, 73], "kinetic_energy_percent": {"Cs": 96}}, {"branches": 3, "range_cm-1": [115, 201], "kinetic_energy_percent": {"Ca": 94}}, {"branches": 6, "range_cm-1": [392, 758], "kinetic_energy_percent": {"H": 99}}, {"branches": 2, "range_cm-1": [1005, 1022], "kinetic_energy_percent": {"H": 99}}, {"branches": 1, "range_cm-1": [1121, 1244], "kinetic_energy_percent": {"H": 99}}], "zero_point_energy_meV_per_atom": 89.3, "vibrational_free_energy_meV_per_atom": {"50 K": 89, "100 K": 86, "200 K": 73, "298 K": 55, "600 K": -33, "1000 K": -201}, "vibrational_entropy_J_per_K_mol_atoms": {"50 K": 3.4, "100 K": 8.1, "200 K": 15.3, "298 K": 21.0, "600 K": 34.3, "1000 K": 45.9}, "isochoric_heat_capacity_J_per_K_mol_atoms": {"50 K": 5.2, "100 K": 8.3, "200 K": 12.7, "298 K": 16.2, "600 K": 21.5, "1000 K": 23.5}, "isochoric_specific_heat_at_298_K_J_per_g_K": 0.459, "mean_on_site_force_constant_N_per_m": {"Cs": 33, "Ca": 88, "H": 35}, "rms_displacement_along_one_axis_at_298_K_Å": {"Cs": 0.132, "Ca": 0.106, "H": 0.186}, "rms_displacement_along_one_axis_at_0_K_Å": {"Cs": 0.047, "Ca": 0.054, "H": 0.163}}, "structure": {"cell": {"a": 4.603}, "sites": [["Cs", "1a", 0, 0, 0], ["Ca", "1b", 0.5, 0.5, 0.5], ["H", "3c", 0, 0.5, 0.5]], "relaxed_in": "r²SCAN", "starting_structure": "a calculated one from the Materials Project"}, "ground_state": {"method": "r²SCAN", "program": "dft", "energy_above_hull_meV_per_atom": 6, "magnetic_order": "none"}, "notes_on_the_results": {"notes": ["The zone's boundary is listed only where a wave doubles the cell. The softest mode there has 100% of its kinetic energy on Cs. Cs moves furthest.", "The remaining notes are on the crystal's structure and ground state.", "Learned potentials relaxed some other structures of this formula and put them higher, and DFT didn't calculate them, so one may still be lower."]}, "run_times": {"this_property": ["r²SCAN single point, 25 runs: from 6 s (5 atoms, 128 k-points) to 22 s (20 atoms, 32 k-points) on 4 vCPUs (AMD EPYC), summing to 6.7 min.", "r²SCAN single point, 14 runs (40 atoms, 16 k-points): 11 to 17 s each on 16 vCPUs (AMD EPYC), summing to 2.9 min.", "r²SCAN DFPT permittivity and Born charges with their ground state (5 atoms, 5×5×5 k-mesh, further k-points of its own for the field's response): 11 s on 4 vCPUs (AMD EPYC).", "phonopy, phonon spectrum and thermal properties from given force constants (5 atoms): 2 s on 4 vCPUs (AMD EPYC).", "phonopy, phonon density of states from given force constants (5 atoms): 6 s on 4 vCPUs (AMD EPYC).", "phonopy, phonon dispersion from given force constants (5 atoms): 1 s on 4 vCPUs (AMD EPYC).", "Together these used 75 vCPU-minutes."]}}